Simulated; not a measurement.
{"formula": "FeBAs2O6", "space_group": "C2/c", "property": "refractive index and optical absorption", "method": {"name": "r²SCAN+U+rVV10 by independent particles, moved to HSE06's gap, without excitons, local fields, phonons or spin–orbit coupling", "program": "dft", "known_error": "We have no test on magnets, and in our tests on 54 other crystals with direct gaps over 1.2 eV, it missed the refractive index measured below the gap by 3% on average."}, "notes": ["In a magnet one shift for all transitions is crude, and those within an ion's own shell, which colour many such crystals, are missing. Local fields would lower the index and the absorption most for light polarised perpendicular to its layers. In our tests on four layered semiconductors, that index less the one within the layers was 0.2 to 0.6 too high, so a large birefringence may be half the real one, and a small one many times too small or of the wrong sign.", "The onsets share the error of HSE06's gap. In our tests on 44 magnetic insulators of 3d metals, HSE06 missed the measured gap, mostly an edge of absorption, by 0.7 eV on average, and was usually too wide.", "Coordinates of k are in the reciprocal axes of the conventional cell.", "The remaining notes are on the crystal's structure and ground state.", "In our tests on oxides, the gap in r²SCAN with a U missed measured ones by 0.5 eV on average, and was about as often too wide as too narrow.", "r²SCAN+U+rVV10 can choose the wrong magnetic order, or give one to a crystal that really has none."], "values": {"refractive_index_at_long_wavelengths": 1.97, "electronic_permittivity": 3.88, "refractive_index_at_589_nm": 2.03, "refractive_index_at_589_nm_by_polarisation": {"perpendicular to the bc plane": 1.91, "along b": 2.05, "along c": 2.13}, "birefringence_at_long_wavelengths": 0.192, "birefringence_at_589_nm": 0.218, "abbe_number": 20, "onset_of_direct_absorption_at_1_per_μm_eV": 3.26, "onset_above_band_gap_eV": 0.09, "onset_of_direct_absorption_at_10_per_μm_eV": 4.11, "direct_absorption_at_589_nm_per_μm": 0, "efficiency_of_an_ideal_solar_cell_0.5_μm_thick_by_direct_absorption_percent": 2.3}, "structure": {"cell": {"a": 13.879, "b": 7.992, "c": 4.903, "beta": 110.89}, "sites": [["Fe", "4e", 0, 0.1146, 0.25], ["B", "4e", 0, 0.8013, 0.25], ["As", "8f", 0.1827, 0.3653, 0.1566], ["O", "8f", 0.0488, 0.2973, 0.0214], ["O", "8f", 0.0742, 0.0918, 0.6798], ["O", "8f", 0.1707, 0.4325, 0.492]], "relaxed_in": "r²SCAN+U+rVV10 (U = 2.5 eV on Fe)", "starting_structure": "a calculated one from the Alexandria database"}, "ground_state": {"method": "r²SCAN+U+rVV10", "program": "dft", "energy_above_hull_meV_per_atom": 139, "magnetic_order": "antiferromagnetic"}, "notes_on_the_results": {"notes": ["Every transition is moved up by 0.90 eV, which makes the least direct gap 3.22 eV, as in HSE06. The band gap in HSE06 is 3.17 eV, and without phonons nothing is absorbed between the two.", "The transition across r²SCAN+U+rVV10's least direct gap, at a point near k = (0.74, 0, −0.12), is weak: its Kane energy 2|p|²/m is 0.01 eV, as a mean over polarisations. The first transition at that point whose mean Kane energy is 1 eV or more lies 2.33 eV higher.", "Some polarisation reaches 1 per μm at 3.23 eV, and at 3.42 eV all of them do, a spread of 0.20 eV. The first polarisation lies along b and the last at 52° from a, 90° apart.", "Up to 10 eV, the mean ε₂, smoothed by 0.1 eV, has 5 peaks, of which the lowest in energy and the most prominent are 1.2 at 4.5 eV, 4.4 at 5.7 eV, 4.2 at 7.4 eV and 3.2 at 9.2 eV.", "Sunlight (AM1.5G) offers 1.1 mA/cm² above the band gap of 3.17 eV, of which a film 500 nm thick on a mirror, with no reflection at its front, absorbs 0.9. With only the radiative loss of a perfect absorber with that gap, a film's efficiency would be 2.3%."]}, "run_times": {"this_property": ["HSE06 single point with band energies (20 atoms, 40 k-points, bands at 6 k-points, spin-polarised): 77 s on 16 vCPUs (AMD EPYC).", "r²SCAN+U+rVV10 single point with independent-particle optics (20 atoms, 144 k-points, 72-point k-mesh for the optics, 152 bands, k·p interpolation between the k-points, spin-polarised): 55 s on 16 vCPUs (AMD EPYC).", "r²SCAN+U+rVV10 single point with independent-particle optics (20 atoms, 144 k-points, 1 k-point for the optics, 38 empty bands, spin-polarised): 78 s on 16 vCPUs (AMD EPYC).", "Together these used 56 vCPU-minutes."]}}